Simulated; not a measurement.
{"formula": "Mn3O4", "space_group": "Pbcm", "property": "a calculation that gave no result", "of": {"calculation": "magnetocrystalline anisotropy", "settings": {"functional": "r2SCAN", "self-consistent": false}}, "method": {"name": "magnetocrystalline anisotropy, for the crystal as relaxed in r²SCAN+U (U = 1.7 eV on Mn)", "program": "dft"}, "notes": ["The remaining notes are on the crystal's structure and ground state.", "The measured crystal that matches it was made under high pressure, and may be only metastable at normal pressure.", "A real form can lie above another if it is made at high pressure or temperature. DFT can also misrank two forms, as r²SCAN puts rutile above anatase, and hcp Co above bcc.", "In our tests on oxides of divalent Mn or Ni, the gap in r²SCAN with a U was mostly too narrow, by up to 1.8 eV.", "r²SCAN+U can choose the wrong magnetic order, or give one to a crystal that really has none."], "structure": {"cell": {"a": 3.026, "b": 9.818, "c": 9.613}, "sites": [["Mn", "4d", 0.1918, 0.1437, 0.25], ["Mn", "8e", 0.2952, 0.6156, 0.5694], ["O", "4c", 0.125, 0.25, 0], ["O", "4d", 0.3049, 0.7989, 0.25], ["O", "8e", 0.2966, 0.5297, 0.1117]], "relaxed_in": "r²SCAN+U (U = 1.7 eV on Mn)", "starting_structure": "a measured one from the Crystallography Open Database"}, "ground_state": {"method": "r²SCAN+U", "program": "dft", "energy_above_hull_meV_per_atom": 42, "magnetic_order": "antiferromagnetic"}, "notes_on_the_results": {"notes": ["The anisotropy is not settled, since the spins' response to spin–orbit coupling comes out unstable. An unstable response may be the method's fault, or the calculated collinear order may be no minimum.", "The remaining notes are on the crystal's structure and ground state.", "The crystal lies 42 meV per atom above another structure of this formula, a measured one (COD 9001963) in space group I4_1/amd."]}, "run_times": {"this_calculation": ["r²SCAN single point with force-theorem magnetic anisotropy, stopped by an error, 3 runs (56 atoms, 16 k-points, spin-polarised): 2.0 to 6.2 min each on 16 vCPUs (AMD EPYC), summing to 11 min."]}}